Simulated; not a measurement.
{"formula": "Be", "space_group": "P6_3/mmc", "property": "the optical frequencies, with the atoms that move in each", "method": {"name": "lattice dynamics at Γ, starting from the crystal as relaxed in LDA", "program": "our DFT code", "run_in": "LDA", "as_run": ["Our DFT code calculated the vibrations at Γ by perturbation theory in LDA, for the relaxed crystal."], "in_general": "The harmonic frequencies at the zone centre of the primitive cell are calculated in the ground state's own method and magnetic order, for a metal or an insulator. They leave out the longitudinal shift, anharmonicity and the rest of the zone, so they can't show that a crystal is stable. Against 15 or more crystals' measurements, r²SCAN's and HSE06's highest frequency was typically 2 or 3% off, more if soft. Our DFT code gives the force constants, or VASP the forces on displaced atoms, from which our own scripts take them. The scripts impose the crystal's symmetry and the acoustic sum rule, and find the modes."}, "notes": ["Our DFT code calculated the vibrations at Γ by perturbation theory in LDA, for the relaxed crystal."], "structure": {"cell": {"a": 2.228, "c": 3.512}, "sites": [["Be", "2c", "1/3", "2/3", 0.25]], "relaxed_in": "LDA", "starting_structure": "a measured one from the Crystallography Open Database"}, "values": {"lowest_optical_vibration_at_Γ_in_cm⁻¹": 486, "highest_vibration_at_Γ_without_the_longitudinal_shift_in_cm⁻¹": 715}, "notes_on_the_results": {"notes": ["Optical vibrations at Γ in cm⁻¹: 486 (×2), 715.", "The root mean square of all the frequencies at Γ, with the three acoustic ones as zero, is 405 cm⁻¹."]}, "run_times": {"this_calculation": ["Our DFT code, LDA DFPT Γ-point phonons with their ground state (2 atoms, 15,979 k-points): 5 s on 16 vCPUs (AMD EPYC)."]}}